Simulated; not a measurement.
{"molecule": "MoCpF", "what": "The cross section and rate for the ionisation of (cyclopentadienyl)fluoromolybdenum by electrons, with its polarisability, in the gas", "formula": "C5H5FMo", "ligands": {"Cp": "cyclopentadienyl"}, "about": "Each species is calculated as one molecule in vacuum, in its lowest form found. Molecules are chosen to fill series, and some have never been made.", "series": ["The ions of MCpF, in the gas", "The ions of MoFX, in the gas", "The ions of MoCpX, in the gas", "The ions of MoCpₙF, in the gas", "The ions of MoCp₂₋ₙFₙ, in the gas", "The ions of MoCpFₙ, in the gas"], "method": {"structure": "The lowest form found of the neutral, a triplet, from starts that the learned potential OrbMol-v2 proposed. It was relaxed in ωB97X-D3(BJ), in PySCF.", "cross_section": "The binary-encounter-Bethe (BEB) model of Kim and Rudd (Phys. Rev. A 50, 3954), a formula with no fitted constant, on the binding and kinetic energies of Hartree–Fock orbitals from PySCF 2.15.1. Those are in def2-TZVP. The level with the largest share (99%) of the orbital that ωB97X-D3(BJ)'s ion lacks is moved to ωB97M-V's vertical ionisation energy, as is any that lies above that, and the others keep Hartree–Fock's energies, which are often too deep. The rates depend strongly on those levels, so they're rougher than the peak. It's the total over all the ions that a collision gives, but leaves out excitation followed by autoionisation. Orbitals of like energies are listed together. Atoms beyond Ne have that basis uncontracted, and SBKJC core potentials, after Huo and Kim (Chem. Phys. Lett. 319, 576). Ionisation from those cores is left out.", "on_G₀W₀'s_levels": "The same sum, on ωB97X-D3(BJ)'s orbitals in that basis, with their binding energies from PySCF's G₀W₀ (density-fitted, by analytic continuation), and with no level moved. Each estimates a band of the photoelectron spectrum, without spin–orbit coupling, though beyond about 20 eV a real band often breaks up into satellites. Levels that DFT puts deeper than 40 eV only keep DFT's energies, and are marked so. A level's make-up is Löwdin's, in the free atoms' orbitals. Each spin has levels of its own, which only roughly stand for the ion's multiplets.", "dipole_and_polarisability": "ωB97M-V without its VV10 term, in PySCF, with all electrons in x2c-TZVPPall and diffuse functions. The polarisability is the electronic part alone, from the dipole in small static fields."}, "checks_against_measurements": ["On 1 measured peak cross section of a transition metal's compound, BEB on Hartree–Fock's levels is off by 0.30 Å² (2.0%), but that is too few to judge. BEB on G₀W₀'s levels is off by 9.7%.", "The rates, and the cross sections away from the peak, aren't checked.", "On 23 measured first photoelectron bands of transition metals' compounds (mostly closed shells), G₀W₀ is off by a mean of 0.25 eV (2.6%) and at most 0.7 eV, which passes the limit of 5% that was set beforehand. Their deeper levels aren't checked.", "On 16 measured polarisabilities (of hydrides, halides, three metallocenes and OsO4), ωB97M-V is off by a mean of 0.31 Å³ (3.6%), which passes the limit of 6% that was set beforehand, as do its trends. It had no case like this one, so this counts as unchecked."], "vertical_ionisation_energy_eV": {"ωB97M-V": 6.82, "PBE0-D3(BJ)": 6.71, "r²SCAN-D4": 6.69, "B2GP-PLYP-D3(BJ)": 6.8, "CCSD(T)": 6.83}, "Hartree–Fock_orbitals_[binding_eV,kinetic_eV,electrons]": [[7.5, 47.0, 1, "moved to the ionisation energy"], [8.6, 47.8, 1], [9.0, 48.8, 1], [9.7, 51.3, 1], [10.1, 33.1, 3], [10.3, 33.8, 1], [14.6, 34.8, 3], [14.9, 36.7, 3], [15.6, 58.9, 4], [15.9, 51.0, 2], [15.9, 57.5, 2], [16.6, 74.1, 1], [17.1, 73.8, 1], [19.9, 27.1, 2], [20.8, 35.8, 4], [26.8, 41.5, 4], [32.3, 40.0, 2], [40.1, 105.4, 2], [48.0, 50.6, 2], [49.3, 49.7, 1], [51.6, 49.5, 3], [80.0, 32.9, 1], [82.5, 32.6, 1], [306.2, 435.9, 10], [713.3, 1013.4, 2]], "BEB_cross_section_Å²": {"8 eV": 0.149, "10 eV": 0.586, "12 eV": 1.65, "15 eV": 3.16, "20 eV": 6.29, "30 eV": 11.1, "50 eV": 15.2, "70 eV": 16.3, "100 eV": 16.1, "200 eV": 13.1, "500 eV": 7.86, "1000 eV": 4.81}, "its_peak": {"eV": 78, "Å²": 16.3}, "BEB_rate_coefficient_for_Maxwellian_electrons_m³_per_s": {"kT = 2 eV": {"value": 8.8e-16, "with_the_methods'_highest_and_lowest_ionisation_energies": [8.7e-16, 9.2e-16]}, "kT = 3 eV": {"value": 5e-15, "with_the_methods'_highest_and_lowest_ionisation_energies": [5e-15, 5.2e-15]}, "kT = 5 eV": {"value": 2.6e-14, "with_the_methods'_highest_and_lowest_ionisation_energies": [2.6e-14, 2.6e-14]}, "kT = 10 eV": {"value": 1.2e-13, "with_the_methods'_highest_and_lowest_ionisation_energies": [1.2e-13, 1.2e-13]}}, "on_G₀W₀'s_levels": {"G₀W₀_levels_[binding_eV,kinetic_eV,electrons,make-up]": [[6.5, 46.4, 1, "84% Mo 4d"], [7.1, 44.7, 1, "61% Mo 4d, 24% Mo 5s"], [7.4, 47.7, 1, "87% Mo 4d"], [7.7, 50.2, 1, "91% Mo 4d"], [10.0, 36.7, 4, "78% C 2p"], [13.2, 54.9, 1, "51% C 2p, 41% F 2p"], [13.5, 61.3, 2, "54% F 2p, 34% C 2p"], [13.6, 50.4, 3, "54% C 2p, 30% F 2p"], [13.6, 73.9, 2, "80% F 2p"], [13.8, 39.0, 2, "74% C 2p"], [14.5, 37.4, 2, "62% C 2p, 24% H 1s"], [14.5, 41.3, 2, "56% C 2p, 22% H 1s"], [14.5, 52.3, 1, "47% C 2p, 38% F 2p"], [14.8, 59.1, 1, "48% F 2p, 36% C 2p"], [18.1, 27.2, 2, "53% C 2p, 29% H 1s"], [18.5, 36.7, 4, "48% C 2p, 26% C 2s"], [23.1, 42.3, 4, "54% C 2s, 28% C 2p"], [27.4, 40.7, 2, "61% C 2s, 23% C 2p"], [34.3, 107.2, 2, "90% F 2s"], [43.7, 50.4, 2, "99% Mo 4p", "DFT's"], [45.1, 49.6, 3, "97% Mo 4p", "DFT's"], [46.3, 49.4, 1, "94% Mo 4p", "DFT's"], [71.9, 33.1, 2, "97% Mo 4s", "DFT's"], [280.2, 435.4, 10, "99% C 1s", "DFT's"], [672.2, 1012.9, 2, "100% F 1s", "DFT's"]], "BEB_cross_section_Å²": {"8 eV": 0.392, "10 eV": 1.3, "12 eV": 2.57, "15 eV": 4.58, "20 eV": 8.43, "30 eV": 13.9, "50 eV": 18.2, "70 eV": 19.2, "100 eV": 18.8, "200 eV": 15.1, "500 eV": 8.97, "1000 eV": 5.46}, "its_peak": {"eV": 74, "Å²": 19.3}, "BEB_rate_coefficient_for_Maxwellian_electrons_m³_per_s": {"kT = 2 eV": 1.6e-15, "kT = 3 eV": 7.9e-15, "kT = 5 eV": 3.6e-14, "kT = 10 eV": 1.5e-13}, "agreement": "Its first level, at 6.52 eV, is 4% below ωB97M-V's vertical ionisation energy. Its peak is 18% above that on Hartree–Fock's levels, and its rate at kT = 3 eV is 56% above theirs."}, "in_ωB97M-V": {"dipole_moment_D": 2.76, "mean_polarisability_Å³": 13.0}, "atoms_in_ωB97X-D3(BJ)_Å": "Mo 0.000 0.000 0.000; C 1.230 0.211 1.775; C 2.004 -0.416 0.730; C 2.167 0.549 -0.318; C 1.518 1.741 0.072; C 0.936 1.547 1.345; H 0.986 -0.216 2.735; H 2.443 -1.401 0.761; H 2.680 0.389 -1.254; H 1.412 2.626 -0.539; H 0.356 2.278 1.890; F -1.560 -0.883 -0.612", "run_times": ["ωB97X-D3(BJ) relaxations of a neutral species, with its vibrations, and its single points in four functionals and with spin–orbit coupling, and its ions at that structure, its Hartree–Fock orbitals and its dipole in small fields, in PySCF (12 atoms): 2,185 s on 8 vCPUs (Intel Xeon).", "ωB97X-D3(BJ) single points of a neutral and its cation, with the neutral's Hartree–Fock orbitals and G0W0 levels, in PySCF (12 atoms): 199 s on 8 vCPUs (AMD EPYC)."]}